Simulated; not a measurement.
{"formula": "Sr2TeS", "space_group": "P6_3/mmc", "property": "electric field gradients and quadrupole couplings", "method": {"name": "r²SCAN+rVV10", "program": "dft", "known_error": "In our tests on 74 crystals, 83 quadrupole couplings of various elements lay typically 10% from the measured ones, and within 25% four times in five, though small ones can be far off."}, "notes": ["The gradients are for atoms at rest. Vzz is the tensor's principal value of largest size. A coupling is the size of eQVzz/h, for the isotope's tabulated quadrupole moment Q (Stone, IAEA, INDC(NDS)-0833, 2021).", "Spin–orbit coupling is left out, which can move the gradients at and beside Te. In our tests it moved some heavy elements' by next to nothing, and Bi's in Bi₂Se₃ by over half.", "The remaining notes are on the crystal's structure and ground state.", "The gap in r²SCAN+rVV10 is typically 20 to 30% too narrow, by our tests.", "With spin–orbit coupling a gap in r²SCAN+rVV10 is usually too narrow, so it needn't be nearer the real one than the gap without."], "values": {"sites": {"Sr": {"Vzz_1e21_V_per_m2": -0.28, "asymmetry": 0.0, "isotope": "87Sr", "quadrupole_coupling_size_MHz": 2.07, "highest_NQR_line_MHz": 0.344}, "Te": {"Vzz_1e21_V_per_m2": 7.96, "asymmetry": 0.0}, "S": {"Vzz_1e21_V_per_m2": -1.15, "asymmetry": 0.0, "Vzz_axis": "along c", "isotope": "33S", "quadrupole_coupling_size_MHz": 1.93, "highest_NQR_line_MHz": 0.964}}}, "structure": {"cell": {"a": 4.447, "c": 14.952}, "sites": [["Sr", "4f", "1/3", "2/3", 0.6119], ["Te", "2c", "1/3", "2/3", 0.25], ["S", "2a", 0, 0, 0]], "relaxed_in": "r²SCAN+rVV10", "starting_structure": "a calculated one from the Alexandria database"}, "ground_state": {"method": "r²SCAN+rVV10", "program": "dft", "energy_above_hull_meV_per_atom": 63, "magnetic_order": "none"}, "notes_on_the_results": {"notes": ["By Löwdin's projections, S's p orbital along the axis of Vzz holds 1.64 electrons, and the two across it 1.62 each on average. These counts move charge from anions to cations, so they compare only between sites with like neighbours, and to about 0.03 electron. In our tests an imbalance of under 0.2 electron followed the gradient poorly."]}, "run_times": {"this_property": ["r²SCAN+rVV10 single point with electric field gradients (8 atoms, 243 k-points): 10 s on 4 vCPUs (AMD EPYC).", "r²SCAN+rVV10 single point (8 atoms, 243 k-points): 12 s on 4 vCPUs (AMD EPYC).", "Together these used 88 vCPU-seconds."]}}